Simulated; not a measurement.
{"formula": "TaI2Cl2", "space_group": "Immm", "property": "electronic permittivity and Born charges", "method": {"name": "HSE06 perturbation theory, with the ions held, on the structure from r²SCAN+rVV10", "program": "dft", "known_error": "In our tests of HSE06 on 19 crystals without moments, the electronic permittivity was typically 2% from the measured one, and at worst 35% too low."}, "notes": ["The indices and the reflectance, at normal incidence, hold well below the gap and above the vibrations, and the polarisability is by Clausius and Mossotti's relation. A single permittivity is a mean over directions, and the single index and the reflectance follow from the mean electronic permittivity. The principal indices are listed lowest first, and the birefringence is their spread.", "Tensors have x along a and y in the plane of a and b, and a Born tensor is that of the atom at its site's listed position, with a row for each direction of the field. An element's sites are numbered in the structure's order.", "The structure's stability wasn't tested in HSE06.", "The values leave out spin–orbit coupling.", "The remaining notes are on the crystal's structure and ground state.", "The gap of a halide in r²SCAN+rVV10 is typically 25 to 35% too narrow, by our tests."], "caution": "Some of these results are doubtful; see the notes after them.", "values": {"electronic_permittivity": 5.0, "refractive_index": 2.23, "principal_refractive_indices": [2.033, 2.1, 2.538], "birefringence": 0.505, "reflectance_below_the_gap": 0.146, "electronic_polarisability_Å3_per_formula_unit": 20.5, "electronic_permittivity_tensor": [[6.44, 0, 0], [0, 4.13, 0], [0, 0, 4.41]], "born_charges_e": [{"site": "Ta", "mean": 3.48, "tensor": [[3.56, 0, 0], [0, 4.29, 0], [0, 0, 2.58]]}, {"site": "I1", "mean": -0.29, "tensor": [[-0.35, 0, 0], [0, 0.33, 0], [0, 0, -0.84]]}, {"site": "I2", "mean": -0.75, "tensor": [[-1.64, 0, 0], [0, -0.07, 0], [0, 0, -0.53]]}, {"site": "Cl", "mean": -1.22, "tensor": [[-0.78, -0.25, 0], [-0.18, -2.27, 0], [0, 0, -0.61]]}]}, "structure": {"cell": {"a": 7.503, "b": 8.182, "c": 9.816}, "sites": [["Ta", "4e", 0.208, 0, 0], ["I", "4i", 0, 0, 0.231], ["I", "4j", 0.5, 0, 0.1936], ["Cl", "8n", 0.23, 0.2826, 0]], "relaxed_in": "r²SCAN+rVV10", "starting_structure": "a calculated one from the Materials Project"}, "ground_state": {"method": "r²SCAN+rVV10", "program": "dft", "energy_above_hull_meV_per_atom": 0, "magnetic_order": "none"}, "notes_on_the_results": {"notes": ["Where the gap without exact exchange is narrow or closed, as it is here, HSE06's electronic permittivity can be far off."]}, "run_times": {"this_property": ["HSE06 single point (10 atoms, 3×3×3 k-mesh): 14 s on 16 vCPUs (Intel Xeon).", "HSE06 DFPT permittivity and Born charges with their ground state (10 atoms, 3×3×3 k-mesh, further k-points of its own for the field's response): 63 s on 32 vCPUs (Intel Xeon).", "Together these used 37 vCPU-minutes."]}}